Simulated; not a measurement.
{"formula": "Ba2LuBiO6", "space_group": "Fm-3m", "property": "relaxed structure and formation energy", "method": {"name": "r²SCAN", "program": "dft", "known_error": "On oxides and halides in our tests, it missed measured formation enthalpies by 0.07 eV per atom and volumes by 1% on average. Its competing phases and elements may have used any of our builds. Put on one zero, their energies agreed within 0.13 meV per atom in nine of ten, but about one magnetic run in fifty ended in another state."}, "notes": ["A learned potential took the relaxation's first steps, and DFT finished it. No distortion of lower symmetry was looked for, except any that an order of spins or orbitals brings, so the crystal may be unstable against one.", "The values with spin–orbit coupling rest on a further run, with no atom moved. All the others leave it out. In our tests on four compounds of Pb, formation energies lay 0.12 eV per atom below measured enthalpies on average without the coupling, and 0.03 below with it.", "The hull is built from a list of measured and predicted phases of these elements, in the same method. Most of those were relaxed by a learned potential and then loosely by DFT, which in a few left the potential's cell as it was.", "Without spin–orbit coupling, which lowers free atoms of Tl, Pb, Bi and Po, the cohesive energy is too high.", "The formation energy is relative to bcc Ba, hcp Lu (ferromagnetic in r²SCAN, unlike the real metal; the moments lower that metal by about 25 meV per Lu atom), rhombohedral Bi and O₂ molecules.", "The relaxed crystal is itself among the listed phases, one from the Materials Project.", "The gap in r²SCAN is typically 20 to 30% too narrow, by our tests.", "With spin–orbit coupling a gap in r²SCAN is usually too narrow, so it needn't be nearer the real one than the gap without."], "structure": {"cell": {"a": 8.532}, "sites": [["Ba", "8c", 0.25, 0.25, 0.25], ["Lu", "4a", 0, 0, 0], ["Bi", "4b", 0.5, 0.5, 0.5], ["O", "24e", 0.2547, 0, 0]], "relaxed_in": "r²SCAN", "before_relaxation": {"source": "a calculated one from the Alexandria database", "space_group": "Fm-3m", "cell": {"a": 8.617}, "sites": [["Ba", "8c", 0.25, 0.25, 0.25], ["Lu", "4a", 0, 0, 0], ["Bi", "4b", 0.5, 0.5, 0.5], ["O", "24e", 0.2528, 0, 0]]}}, "values": {"formation_energy_eV_per_atom": -2.674, "energy_above_hull_meV_per_atom": 0, "cohesive_energy_eV_per_atom": 5.45, "band_gap_eV": 2.32, "gap_is_direct": false, "least_direct_gap_eV": 2.43, "density_g_per_cm3": 8.07, "volume_Å3_per_atom": 15.53, "magnetic_order": "none", "formation_energy_with_spin_orbit_eV_per_atom": -2.627, "band_gap_with_spin_orbit_eV": 2.19, "least_direct_gap_with_spin_orbit_eV": 2.39, "dimensions_of_bonding": 3, "is_polar": false, "nearest_neighbours_Å": {"Bi–O": 2.09, "Lu–O": 2.17, "Ba–O": 3.02}, "neighbours": {"Ba": "12 O at 3.02 Å [BaO₁₂ cuboctahedron]", "Lu": "6 O at 2.17 Å [LuO₆ octahedron]", "Bi": "6 O at 2.09 Å [BiO₆ octahedron]", "O": "1 Bi at 2.09 Å, 1 Lu at 2.17 Å and 4 Ba at 3.02 Å"}, "shortest_distances_of_other_pairs_Å": {"Ba–Lu": 3.69, "Ba–Bi": 3.69}, "lowest_mixture_of_other_formulas": [{"formula": "Ba4Bi2O9", "space_group": "P-1", "share_of_atoms": 0.75, "formation_energy_eV_per_atom": -2.152, "structure_is_by_analogy": true}, {"formula": "Lu2O3", "space_group": "Ia-3", "share_of_atoms": 0.25, "formation_energy_eV_per_atom": -3.86, "structure_is_from": "the Materials Project"}], "energy_above_that_mixture_meV_per_atom": -95}, "notes_on_the_results": {"notes": ["Through its 12 O, Ba shares faces with 6 Ba, 4 Lu and 4 Bi, and corners with 12 Ba. Through its 6 O, Lu shares faces with 8 Ba, and corners with 6 Bi. Through its 6 O, Bi shares faces with 8 Ba, and corners with 6 Lu.", "Another structure of this formula, one from the Materials Project in space group R-3, lies 3 meV per atom below the crystal, which counts as a tie, and has nearly the same volume.", "No moments survive from a start with parallel spins.", "The band gap is indirect, from L to Γ. The least direct gap lies at Γ."]}, "run_times": {"relaxation_and_ground_state": ["The learned potential PET-MAD, first guess at the structure, which DFT may not use (10 atoms): 11 s on 4 vCPUs (Intel Xeon).", "r²SCAN single point, 3 runs (10 atoms): from 11 s (4×4×4 k-mesh) to 13 s (6×6×6 k-mesh) on 4 vCPUs (Intel Xeon), summing to 36 s.", "r²SCAN relaxation (10 atoms, 4×4×4 k-mesh, 5 steps): 11 s on 4 vCPUs (Intel Xeon).", "r²SCAN single point with band energies, 2 runs (10 atoms, 4×4×4 k-mesh): 9 s (bands at 16 k-points) and 10 s (bands at 32 k-points) on 4 vCPUs (Intel Xeon).", "r²SCAN+SOC single point with band energies (10 atoms, 4×4×4 k-mesh, bands at 8 k-points): 23 s on 4 vCPUs (Intel Xeon).", "r²SCAN+SOC single point with band energies (10 atoms, 4×4×4 k-mesh, with a search for the band edges over many further k-points): 8 s on 16 vCPUs (Intel Xeon).", "Together these used 8.8 vCPU-minutes."]}}